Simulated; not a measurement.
{"material": "amorphous Ti₂Y₂O₇ on Ge₇Sn", "family": "amorphous insulators on silicon, germanium and other cubic channels", "design": {"channel": "Ge7Sn", "host": "Y", "guest": "Ti", "share": 0.5, "nitrogen": 0}, "what": "one periodic stack of amorphous Ti₂Y₂O₇ and Ge₇Sn(001), with two interfaces", "formula": "Sn12Ti24Y24Ge76O100", "method": "A stack is periodic, with two abrupt interfaces on Ge₇Sn(001), and has no native oxide, interlayer, hydrogen or fixed charge. The insulator has just enough extra anions to take the electrons of the faces' cut bonds. The channel is an unstrained, ordered cell of eight atoms, and not a random alloy. The insulator was melted and quenched between the faces by the learned potential PET-MAD, with every mass set to 25 u, under restraints that keep the channel whole, its back bonds free of anions, the anions apart and the film unpolarised. Then r²SCAN relaxed it for up to about eight steps at one k-point, with the channel's inner planes held, and lined up the two sides by the potentials at their atoms. The insulator's edges are medians over 6 cells of the glass alone, which PET-MAD quenched and r²SCAN relaxed. They are from PBE0 with 1/ε∞ of exact exchange, in one snapshot of PET-MAD's zero-point and 300 K vibrations. The channel's edges are HSE06's at r²SCAN's lattice, with the valence edge raised as spin–orbit coupling raises r²SCAN's. The code is our DFT code, but for the channel's lattice and spin–orbit shift and the glass's ε∞, which are VASP's.", "check_against_measurements": {"summary": "This method failed its check, against internal photoemission from one group on 12 channels and photoemission from seven groups on silicon. Between channels, a change in the insulator's conduction edge over the channel's valence edge was 0.68 eV off (root mean square), where 0.5 was allowed and predicting no change gives 0.70. A change of insulator was 0.69 eV off for electrons, against 0.64, and 0.87 for holes, against 0.92. Without silica, both were about twice as far off as predicting no change. Against internal photoemission, the conduction edges of insulators other than silica lay 0.5 eV too low on silicon, on average, and 0.5 eV too high on germanium. Barriers for holes were 0.7 eV too high on average, and Al₂O₃'s and HfO₂'s on silicon 0.9 to 2.3 eV too high. Nine of the alloy channels weren't compared, SiGe among them. The channel's gap, which the barrier for electrons subtracts, is unchecked, as are the density, the permittivity and the bonds.", "properties": {}}, "caveats": ["The potential feels no long-range field, and it sets where the ions near the interface end up, and so the interface's dipole. Melting eight pairs again in r²SCAN moved their mean barriers by up to 0.7 eV, and the standard errors leave that out.", "A stack has a gap if r²SCAN gives it over 0.3 eV at its one k-point. The others are averaged in, and the mean is unsound if they are the majority.", "By our own rule, a cell is partly crystallised if its cations' strongest Bragg peak is over half a perfect crystal's. Glassy ones have 0.15 to 0.4 of it, and some lie between.", "The hybrid's gaps of these glasses can miss those of real films by about 2 eV either way. Silica's is 9.9 eV against a measured 8.9 (Afanas'ev and Stesmans, 2000)."], "caution": "Some of these results are doubtful; see the notes after them.", "this_stack": {"electron_barrier_ev": 2.28, "hole_barrier_ev": 2.922, "r2scan_gap_at_one_k_point_ev": 0.672}, "mean_of_all_stacks": {"electron_barrier_ev": 2.305, "hole_barrier_ev": 2.897, "percent_with_a_gap": 90.0}, "partly_crystallised": false, "strongest_bragg_peak_of_the_cations": 0.171, "mean_atom_of_the_channel_faces": {"bonds_to_insulator_anions": 2.125, "bonds_to_insulator_cations": 0.0, "bonds_along_the_face": 0.0, "share_with_under_four_bonds": 0.0}, "largest_force_left_ev_angstrom": 0.131, "quench_ps": 14.1, "structure_from_learned_potential": {"lattice_angstrom": [[11.592, 0.0, 0.0], [0.0, 11.592, 0.0], [0.0, 0.0, 31.245]], "sites_fractional": [["Ge", 0.0261, 0.0144, 0.4661], ["Ge", 0.2216, 0.2346, 0.4718], ["Ge", 0.0195, 0.4981, 0.479], ["Ge", 0.236, 0.7771, 0.466], ["Ge", 0.4844, 0.9544, 0.4588], ["Ge", 0.6997, 0.2605, 0.4781], ["Ge", 0.5389, 0.5282, 0.4618], ["Ge", 0.7329, 0.7466, 0.4668], ["Ge", 0.1126, 0.3682, 0.4231], ["Sn", 0.3911, 0.14, 0.4256], ["Ge", 0.1308, 0.8928, 0.4133], ["Sn", 0.3631, 0.625, 0.4231], ["Ge", 0.6423, 0.3885, 0.4167], ["Sn", 0.8543, 0.1309, 0.4312], ["Ge", 0.6227, 0.8568, 0.4124], ["Sn", 0.901, 0.6387, 0.4261], ["Ge", 0.9902, 0.246, 0.3751], ["Ge", 0.261, 0.0132, 0.3713], ["Ge", 0.0105, 0.7626, 0.3707], ["Ge", 0.2405, 0.4891, 0.3744], ["Ge", 0.5129, 0.2636, 0.3723], ["Ge", 0.7463, 0.9973, 0.374], ["Ge", 0.492, 0.7421, 0.3692], ["Ge", 0.7658, 0.5112, 0.3729], ["Ge", 0.125, 0.125, 0.3262], ["Ge", 0.375, 0.375, 0.3262], ["Ge", 0.125, 0.625, 0.3262], ["Ge", 0.375, 0.875, 0.3262], ["Ge", 0.625, 0.125, 0.3262], ["Ge", 0.875, 0.375, 0.3262], ["Ge", 0.625, 0.625, 0.3262], ["Ge", 0.875, 0.875, 0.3262], ["Ge", 0.0041, 0.9959, 0.2813], ["Ge", 0.2459, 0.2541, 0.2813], ["Ge", 0.0041, 0.4959, 0.2813], ["Ge", 0.2459, 0.7541, 0.2813], ["Ge", 0.5041, 0.9959, 0.2813], ["Ge", 0.7459, 0.2541, 0.2813], ["Ge", 0.5041, 0.4959, 0.2813], ["Ge", 0.7459, 0.7541, 0.2813], ["Ge", 0.125, 0.375, 0.2334], ["Sn", 0.375, 0.125, 0.2334], ["Ge", 0.125, 0.875, 0.2334], ["Sn", 0.375, 0.625, 0.2334], ["Ge", 0.625, 0.375, 0.2334], ["Sn", 0.875, 0.125, 0.2334], ["Ge", 0.625, 0.875, 0.2334], ["Sn", 0.875, 0.625, 0.2334], ["Ge", 0.0041, 0.2541, 0.1855], ["Ge", 0.2459, 0.9959, 0.1855], ["Ge", 0.0041, 0.7541, 0.1855], ["Ge", 0.2459, 0.4959, 0.1855], ["Ge", 0.5041, 0.2541, 0.1855], ["Ge", 0.7459, 0.9959, 0.1855], ["Ge", 0.5041, 0.7541, 0.1855], ["Ge", 0.7459, 0.4959, 0.1855], ["Ge", 0.125, 0.125, 0.1407], ["Ge", 0.375, 0.375, 0.1407], ["Ge", 0.125, 0.625, 0.1407], ["Ge", 0.375, 0.875, 0.1407], ["Ge", 0.625, 0.125, 0.1407], ["Ge", 0.875, 0.375, 0.1407], ["Ge", 0.625, 0.625, 0.1407], ["Ge", 0.875, 0.875, 0.1407], ["Ge", 0.0081, 0.9925, 0.0932], ["Ge", 0.2448, 0.2573, 0.0925], ["Ge", 0.9997, 0.4994, 0.0961], ["Ge", 0.2629, 0.7368, 0.0969], ["Ge", 0.4984, 0.9993, 0.0955], ["Ge", 0.7623, 0.237, 0.0957], ["Ge", 0.507, 0.4889, 0.0936], ["Ge", 0.7458, 0.7539, 0.0955], ["Ge", 0.1067, 0.3741, 0.0462], ["Sn", 0.3763, 0.128, 0.0433], ["Ge", 0.1382, 0.8582, 0.0535], ["Sn", 0.3536, 0.5824, 0.0414], ["Ge", 0.6315, 0.3495, 0.0519], ["Sn", 0.8874, 0.1192, 0.0388], ["Ge", 0.6122, 0.8648, 0.0505], ["Sn", 0.8746, 0.6269, 0.0462], ["Ge", 0.9736, 0.2849, 0.9806], ["Ge", 0.2698, 0.9588, 0.0045], ["Ge", 0.0352, 0.7355, 0.0013], ["Ge", 0.1677, 0.4918, 0.9832], ["Ge", 0.5481, 0.212, 0.9972], ["Ge", 0.7294, 0.9845, 0.0016], ["Ge", 0.4854, 0.74, 0.0018], ["Ge", 0.7447, 0.4756, 0.0067], ["O", 0.445, 0.2757, 0.782], ["O", 0.639, 0.4028, 0.759], ["O", 0.8962, 0.4067, 0.5819], ["O", 0.2171, 0.9197, 0.795], ["O", 0.0109, 0.1948, 0.5692], ["O", 0.4101, 0.0451, 0.9258], ["O", 0.6408, 0.0945, 0.974], ["O", 0.848, 0.3926, 0.9718], ["O", 0.8647, 0.2042, 0.7864], ["O", 0.3983, 0.1702, 0.6778], ["O", 0.7641, 0.0704, 0.8619], ["Y", 0.1188, 0.3467, 0.5786], ["Y", 0.6094, 0.9452, 0.7454], ["O", 0.2304, 0.9703, 0.7086], ["O", 0.373, 0.7201, 0.547], ["Y", 0.8177, 0.2182, 0.708], ["O", 0.5132, 0.5056, 0.8893], ["Ti", 0.0415, 0.6926, 0.7199], ["O", 0.4204, 0.629, 0.7063], ["Y", 0.487, 0.5794, 0.5706], ["O", 0.4626, 0.2479, 0.863], ["O", 0.7115, 0.7202, 0.8946], ["O", 0.7774, 0.8367, 0.5983], ["Y", 0.2556, 0.5295, 0.6784], ["O", 0.6684, 0.6119, 0.7236], ["Y", 0.5859, 0.1268, 0.8973], ["O", 0.4839, 0.5702, 0.795], ["Ti", 0.1707, 0.7542, 0.7963], ["Y", 0.8567, 0.9459, 0.653], ["O", 0.91, 0.6289, 0.9263], ["O", 0.305, 0.0925, 0.8474], ["O", 0.3098, 0.9712, 0.5598], ["Ti", 0.4766, 0.6886, 0.7628], ["Ti", 0.7115, 0.6837, 0.5961], ["O", 0.9882, 0.3559, 0.6522], ["O", 0.5468, 0.9429, 0.5108], ["O", 0.1156, 0.7142, 0.8477], ["O", 0.6732, 0.3182, 0.6759], ["O", 0.2412, 0.2808, 0.6273], ["O", 0.7909, 0.6185, 0.652], ["Y", 0.6921, 0.8674, 0.8456], ["Ti", 0.0306, 0.3857, 0.7054], ["O", 0.2296, 0.2218, 0.9208], ["O", 0.0452, 0.5482, 0.6923], ["O", 0.3051, 0.4642, 0.9647], ["O", 0.3272, 0.8315, 0.8946], ["O", 0.1998, 0.9774, 0.9546], ["Y", 0.1472, 0.8656, 0.6504], ["O", 0.1773, 0.156, 0.7739], ["O", 0.5603, 0.2005, 0.4848], ["O", 0.4216, 0.4074, 0.5881], ["Y", 0.4553, 0.2863, 0.535], ["O", 0.4556, 0.1857, 0.5939], ["O", 0.0014, 0.0307, 0.8081], ["O", 0.0636, 0.4093, 0.9489], ["Y", 0.552, 0.4064, 0.8226], ["Ti", 0.7963, 0.4708, 0.5474], ["O", 0.3499, 0.6216, 0.6252], ["O", 0.9201, 0.0115, 0.7173], ["Y", 0.8322, 0.207, 0.5859], ["Ti", 0.9293, 0.9427, 0.7669], ["O", 0.8657, 0.4077, 0.726], ["O", 0.8195, 0.1255, 0.6467], ["Ti", 0.2622, 0.0749, 0.9084], ["O", 0.4589, 0.8525, 0.7112], ["Y", 0.3908, 0.0256, 0.6261], ["Y", 0.2041, 0.6376, 0.5665], ["O", 0.0172, 0.2213, 0.722], ["O", 0.0667, 0.2107, 0.8475], ["Y", 0.9437, 0.8097, 0.5558], ["Y", 0.5308, 0.2652, 0.7192], ["Ti", 0.6246, 0.589, 0.9161], ["O", 0.5705, 0.0702, 0.8234], ["O", 0.1361, 0.1117, 0.4878], ["O", 0.7408, 0.0483, 0.56], ["O", 0.8762, 0.4582, 0.4956], ["O", 0.5725, 0.9275, 0.8932], ["Ti", 0.6704, 0.9165, 0.5548], ["Ti", 0.4189, 0.8708, 0.5457], ["Y", 0.968, 0.5555, 0.6262], ["Ti", 0.1679, 0.0531, 0.8174], ["O", 0.7693, 0.8847, 0.9614], ["O", 0.0339, 0.8165, 0.7659], ["Ti", 0.4307, 0.729, 0.6594], ["Y", 0.2023, 0.1691, 0.6928], ["O", 0.849, 0.629, 0.565], ["Y", 0.9962, 0.5391, 0.8157], ["Ti", 0.0251, 0.2337, 0.7833], ["O", 0.5217, 0.2709, 0.9467], ["Ti", 0.4478, 0.8766, 0.923], ["O", 0.3297, 0.7548, 0.7749], ["O", 0.9964, 0.8194, 0.9557], ["O", 0.3628, 0.8687, 0.4814], ["O", 0.5284, 0.9212, 0.5886], ["Y", 0.9475, 0.0731, 0.879], ["O", 0.067, 0.7194, 0.5994], ["Ti", 0.394, 0.2984, 0.6311], ["O", 0.1899, 0.3662, 0.7053], ["Y", 0.142, 0.8175, 0.9068], ["O", 0.7734, 0.8384, 0.51], ["Y", 0.3806, 0.37, 0.9124], ["O", 0.7258, 0.8523, 0.6979], ["O", 0.1047, 0.4968, 0.5263], ["O", 0.1236, 0.6205, 0.7705], ["O", 0.8102, 0.5189, 0.8102], ["Ti", 0.3331, 0.9134, 0.7449], ["O", 0.5695, 0.677, 0.6361], ["O", 0.4883, 0.4671, 0.51], ["O", 0.3898, 0.8659, 0.9859], ["O", 0.6811, 0.2714, 0.8389], ["O", 0.128, 0.9946, 0.8792], ["O", 0.1393, 0.6442, 0.9724], ["O", 0.6668, 0.5139, 0.5876], ["O", 0.1988, 0.0507, 0.6322], ["O", 0.1821, 0.7209, 0.6952], ["Y", 0.6196, 0.4944, 0.6666], ["Ti", 0.7868, 0.7065, 0.7019], ["Y", 0.1218, 0.0479, 0.5654], ["O", 0.2191, 0.4064, 0.8729], ["O", 0.6504, 0.6211, 0.4834], ["O", 0.6465, 0.5526, 0.9737], ["O", 0.0448, 0.3839, 0.7817], ["O", 0.6663, 0.1366, 0.7465], ["O", 0.0028, 0.9388, 0.6055], ["O", 0.3355, 0.843, 0.6365], ["O", 0.7206, 0.3171, 0.5326], ["O", 0.5212, 0.7315, 0.9457], ["Ti", 0.1067, 0.3224, 0.89], ["O", 0.1481, 0.7463, 0.51], ["Ti", 0.845, 0.7853, 0.9244], ["O", 0.8815, 0.6443, 0.7438], ["O", 0.7416, 0.4859, 0.9], ["Ti", 0.8876, 0.4798, 0.9175], ["O", 0.9785, 0.4283, 0.8732], ["O", 0.4196, 0.0326, 0.7646], ["Ti", 0.7665, 0.4982, 0.7568], ["O", 0.4462, 0.4023, 0.6748], ["O", 0.1504, 0.5047, 0.6138], ["O", 0.579, 0.7999, 0.7894], ["O", 0.6136, 0.7305, 0.5569], ["Ti", 0.7248, 0.1528, 0.8095], ["O", 0.9529, 0.7802, 0.6813], ["O", 0.7802, 0.9354, 0.7865], ["O", 0.0091, 0.9503, 0.5165], ["O", 0.9752, 0.2104, 0.9304], ["O", 0.8879, 0.8719, 0.8807], ["Ti", 0.433, 0.1477, 0.814], ["O", 0.2609, 0.2777, 0.5248]]}, "structure_after_r2scan": {"lattice_angstrom": [[11.592, 0.0, 0.0], [0.0, 11.592, 0.0], [0.0, 0.0, 31.245]], "sites_fractional": [["Ge", 0.0231, 0.015, 0.4644], ["Ge", 0.2175, 0.2344, 0.4706], ["Ge", 0.0136, 0.499, 0.4765], ["Ge", 0.2325, 0.7809, 0.4631], ["Ge", 0.4807, 0.9563, 0.4565], ["Ge", 0.6926, 0.2626, 0.476], ["Ge", 0.5329, 0.5305, 0.4602], ["Ge", 0.7273, 0.7469, 0.4654], ["Ge", 0.1087, 0.3671, 0.4222], ["Sn", 0.3928, 0.1448, 0.4263], ["Ge", 0.128, 0.8967, 0.4114], ["Sn", 0.3588, 0.6274, 0.4223], ["Ge", 0.6387, 0.3925, 0.4161], ["Sn", 0.8496, 0.1302, 0.4311], ["Ge", 0.618, 0.8572, 0.4112], ["Sn", 0.8991, 0.6435, 0.4258], ["Ge", 0.9881, 0.2446, 0.3742], ["Ge", 0.2626, 0.0158, 0.3709], ["Ge", 0.0104, 0.763, 0.3695], ["Ge", 0.2394, 0.4881, 0.3736], ["Ge", 0.513, 0.2643, 0.3713], ["Ge", 0.7446, 0.996, 0.373], ["Ge", 0.4902, 0.7409, 0.3681], ["Ge", 0.7659, 0.5121, 0.3725], ["Ge", 0.125, 0.125, 0.3262], ["Ge", 0.375, 0.375, 0.3262], ["Ge", 0.125, 0.625, 0.3262], ["Ge", 0.375, 0.875, 0.3262], ["Ge", 0.625, 0.125, 0.3262], ["Ge", 0.875, 0.375, 0.3262], ["Ge", 0.625, 0.625, 0.3262], ["Ge", 0.875, 0.875, 0.3262], ["Ge", 0.0041, 0.9959, 0.2813], ["Ge", 0.2459, 0.2541, 0.2813], ["Ge", 0.0041, 0.4959, 0.2813], ["Ge", 0.2459, 0.7541, 0.2813], ["Ge", 0.5041, 0.9959, 0.2813], ["Ge", 0.7459, 0.2541, 0.2813], ["Ge", 0.5041, 0.4959, 0.2813], ["Ge", 0.7459, 0.7541, 0.2813], ["Ge", 0.125, 0.375, 0.2334], ["Sn", 0.375, 0.125, 0.2334], ["Ge", 0.125, 0.875, 0.2334], ["Sn", 0.375, 0.625, 0.2334], ["Ge", 0.625, 0.375, 0.2334], ["Sn", 0.875, 0.125, 0.2334], ["Ge", 0.625, 0.875, 0.2334], ["Sn", 0.875, 0.625, 0.2334], ["Ge", 0.0041, 0.2541, 0.1855], ["Ge", 0.2459, 0.9959, 0.1855], ["Ge", 0.0041, 0.7541, 0.1855], ["Ge", 0.2459, 0.4959, 0.1855], ["Ge", 0.5041, 0.2541, 0.1855], ["Ge", 0.7459, 0.9959, 0.1855], ["Ge", 0.5041, 0.7541, 0.1855], ["Ge", 0.7459, 0.4959, 0.1855], ["Ge", 0.125, 0.125, 0.1407], ["Ge", 0.375, 0.375, 0.1407], ["Ge", 0.125, 0.625, 0.1407], ["Ge", 0.375, 0.875, 0.1407], ["Ge", 0.625, 0.125, 0.1407], ["Ge", 0.875, 0.375, 0.1407], ["Ge", 0.625, 0.625, 0.1407], ["Ge", 0.875, 0.875, 0.1407], ["Ge", 0.0057, 0.9957, 0.0931], ["Ge", 0.2436, 0.2592, 0.0927], ["Ge", 0.9991, 0.4994, 0.0959], ["Ge", 0.2615, 0.7389, 0.0969], ["Ge", 0.4976, 0.999, 0.0957], ["Ge", 0.7608, 0.2383, 0.095], ["Ge", 0.5043, 0.4914, 0.0937], ["Ge", 0.7432, 0.7566, 0.0957], ["Ge", 0.1075, 0.3766, 0.0455], ["Sn", 0.3722, 0.127, 0.043], ["Ge", 0.1334, 0.8589, 0.054], ["Sn", 0.3484, 0.5837, 0.0424], ["Ge", 0.6277, 0.3509, 0.0515], ["Sn", 0.8817, 0.1169, 0.0366], ["Ge", 0.6058, 0.863, 0.0502], ["Sn", 0.87, 0.6271, 0.0462], ["Ge", 0.9713, 0.2868, 0.9806], ["Ge", 0.2618, 0.9601, 0.0048], ["Ge", 0.0302, 0.7357, 0.0023], ["Ge", 0.1664, 0.4934, 0.9831], ["Ge", 0.5423, 0.2132, 0.9969], ["Ge", 0.7199, 0.984, 0.0024], ["Ge", 0.475, 0.7422, 0.0023], ["Ge", 0.7416, 0.4759, 0.0066], ["O", 0.438, 0.2739, 0.7809], ["O", 0.6296, 0.3996, 0.756], ["O", 0.8907, 0.4098, 0.58], ["O", 0.2052, 0.9219, 0.793], ["O", 0.0034, 0.196, 0.5667], ["O", 0.4028, 0.045, 0.9264], ["O", 0.6333, 0.0951, 0.9743], ["O", 0.8457, 0.3956, 0.972], ["O", 0.8571, 0.2006, 0.7846], ["O", 0.3896, 0.1695, 0.6756], ["O", 0.7556, 0.0703, 0.8618], ["Y", 0.11, 0.3486, 0.5772], ["Y", 0.6007, 0.9429, 0.7455], ["O", 0.2218, 0.9714, 0.7071], ["O", 0.3675, 0.7227, 0.5448], ["Y", 0.8085, 0.2139, 0.707], ["O", 0.5151, 0.5011, 0.887], ["Ti", 0.0336, 0.6925, 0.7182], ["O", 0.4089, 0.631, 0.7055], ["Y", 0.4808, 0.5821, 0.5687], ["O", 0.4572, 0.2463, 0.8618], ["O", 0.7078, 0.7197, 0.8941], ["O", 0.7703, 0.8375, 0.5971], ["Y", 0.2477, 0.5294, 0.6757], ["O", 0.662, 0.6066, 0.7205], ["Y", 0.5778, 0.1244, 0.8974], ["O", 0.473, 0.5684, 0.7929], ["Ti", 0.1593, 0.7566, 0.7954], ["Y", 0.8489, 0.9457, 0.6516], ["O", 0.9074, 0.632, 0.9259], ["O", 0.2971, 0.0914, 0.8466], ["O", 0.3019, 0.9724, 0.5578], ["Ti", 0.4641, 0.6895, 0.762], ["Ti", 0.7049, 0.6844, 0.5951], ["O", 0.9898, 0.3552, 0.6481], ["O", 0.5429, 0.9413, 0.5086], ["O", 0.1052, 0.7191, 0.8469], ["O", 0.6631, 0.3122, 0.6732], ["O", 0.2345, 0.282, 0.6252], ["O", 0.7861, 0.6191, 0.6501], ["Y", 0.6837, 0.8668, 0.846], ["Ti", 0.0228, 0.3845, 0.7021], ["O", 0.2227, 0.2215, 0.92], ["O", 0.0374, 0.5478, 0.6903], ["O", 0.2976, 0.4663, 0.9598], ["O", 0.3165, 0.8345, 0.895], ["O", 0.1916, 0.9786, 0.9548], ["Y", 0.1403, 0.8661, 0.6487], ["O", 0.1656, 0.1567, 0.7731], ["O", 0.5526, 0.2044, 0.4832], ["O", 0.4162, 0.4096, 0.5867], ["Y", 0.446, 0.2891, 0.5331], ["O", 0.4479, 0.1873, 0.5918], ["O", 0.9924, 0.0283, 0.8087], ["O", 0.0598, 0.4128, 0.9485], ["Y", 0.5447, 0.4047, 0.8199], ["Ti", 0.7905, 0.473, 0.5452], ["O", 0.3448, 0.6229, 0.6231], ["O", 0.9073, 0.0127, 0.7168], ["Y", 0.8257, 0.2082, 0.5842], ["Ti", 0.9193, 0.944, 0.7666], ["O", 0.8545, 0.4054, 0.7214], ["O", 0.8154, 0.126, 0.645], ["Ti", 0.2555, 0.0744, 0.9083], ["O", 0.4508, 0.8525, 0.7111], ["Y", 0.3831, 0.027, 0.6237], ["Y", 0.1978, 0.6391, 0.5633], ["O", 0.0084, 0.2228, 0.7201], ["O", 0.0574, 0.2134, 0.8463], ["Y", 0.9355, 0.8124, 0.5542], ["Y", 0.5207, 0.2625, 0.7174], ["Ti", 0.6283, 0.5827, 0.9143], ["O", 0.5638, 0.0681, 0.8221], ["O", 0.1349, 0.1097, 0.486], ["O", 0.7359, 0.0482, 0.5589], ["O", 0.87, 0.4618, 0.4939], ["O", 0.5629, 0.9273, 0.8927], ["Ti", 0.6635, 0.9172, 0.5529], ["Ti", 0.4123, 0.8736, 0.5429], ["Y", 0.963, 0.5593, 0.6235], ["Ti", 0.1584, 0.0545, 0.817], ["O", 0.7607, 0.8879, 0.9607], ["O", 0.0224, 0.8174, 0.7641], ["Ti", 0.4235, 0.7287, 0.6582], ["Y", 0.1934, 0.1697, 0.6902], ["O", 0.8419, 0.6308, 0.5633], ["Y", 0.9825, 0.5416, 0.8134], ["Ti", 0.0161, 0.2361, 0.7821], ["O", 0.5158, 0.2698, 0.946], ["Ti", 0.4393, 0.8754, 0.9236], ["O", 0.3194, 0.7568, 0.7745], ["O", 0.9891, 0.8211, 0.9572], ["O", 0.3574, 0.8736, 0.4791], ["O", 0.5205, 0.9239, 0.5862], ["Y", 0.9391, 0.0764, 0.8791], ["O", 0.0609, 0.7211, 0.5968], ["Ti", 0.3871, 0.2993, 0.629], ["O", 0.1819, 0.3663, 0.7037], ["Y", 0.1313, 0.8199, 0.9067], ["O", 0.7668, 0.839, 0.5089], ["Y", 0.3777, 0.3701, 0.9108], ["O", 0.7186, 0.8507, 0.6975], ["O", 0.0975, 0.498, 0.5242], ["O", 0.1129, 0.6229, 0.7696], ["O", 0.7982, 0.5143, 0.8075], ["Ti", 0.3236, 0.915, 0.7439], ["O", 0.5633, 0.6774, 0.635], ["O", 0.4815, 0.4693, 0.5085], ["O", 0.3814, 0.8686, 0.9862], ["O", 0.6744, 0.2713, 0.8364], ["O", 0.1198, 0.9972, 0.8791], ["O", 0.1317, 0.6449, 0.973], ["O", 0.6606, 0.5145, 0.5861], ["O", 0.1916, 0.0514, 0.6303], ["O", 0.1737, 0.7202, 0.6933], ["Y", 0.6136, 0.4891, 0.6634], ["Ti", 0.7794, 0.7046, 0.7005], ["Y", 0.1146, 0.0494, 0.5636], ["O", 0.2171, 0.401, 0.8703], ["O", 0.6451, 0.6217, 0.4823], ["O", 0.6455, 0.5505, 0.972], ["O", 0.0312, 0.3867, 0.7795], ["O", 0.6574, 0.1338, 0.7451], ["O", 0.9953, 0.94, 0.6043], ["O", 0.3291, 0.8443, 0.6361], ["O", 0.7165, 0.3178, 0.5304], ["O", 0.5126, 0.7348, 0.9465], ["Ti", 0.1024, 0.3235, 0.8891], ["O", 0.1452, 0.7457, 0.5067], ["Ti", 0.8393, 0.7884, 0.9253], ["O", 0.8743, 0.6416, 0.7421], ["O", 0.7457, 0.4855, 0.8989], ["Ti", 0.8923, 0.4823, 0.9185], ["O", 0.9792, 0.436, 0.8724], ["O", 0.4107, 0.033, 0.7638], ["Ti", 0.757, 0.4941, 0.7536], ["O", 0.4392, 0.4019, 0.6734], ["O", 0.1452, 0.5083, 0.6116], ["O", 0.5697, 0.7974, 0.7892], ["O", 0.6075, 0.7317, 0.5558], ["Ti", 0.7164, 0.1501, 0.8086], ["O", 0.9461, 0.7811, 0.6795], ["O", 0.7705, 0.9344, 0.7866], ["O", 0.005, 0.9502, 0.5149], ["O", 0.9691, 0.2159, 0.9293], ["O", 0.8839, 0.875, 0.8819], ["Ti", 0.4261, 0.1468, 0.8136], ["O", 0.2521, 0.2795, 0.5238]]}, "definitions": "The barrier for holes is the channel's valence edge less the insulator's, and that for electrons is the insulator's conduction edge less the channel's. By our own rule, the glass's valence edge passes over one filled level for every 20 anions, which in oxides usually puts it 0.2 to 0.7 eV under the highest, and with nitrogen can put it further. Its conduction edge passes over up to as many empty levels that are spread over fewer than ten atoms.", "notes_on_the_results": {"caveats": ["The channel has next to no gap in this calculation, and any that the real one has would lower the barrier for electrons."]}, "run_times": ["r²SCAN and HSE06 on the channel's crystal in our DFT code (8 atoms): 55 s on 16 vCPUs (Intel Xeon).", "melt, quench and vibrations of the glass with PET-MAD, 6 runs (99 atoms): 2,020 to 2,360 s each on 4 vCPUs (AMD EPYC).", "r²SCAN relaxation of the glass in our DFT code, 6 runs (99 atoms): 101 to 805 s each on 16 vCPUs (AMD EPYC, Intel Xeon).", "levels of the glass in our DFT code, once with HSE06 and twice with dielectric-dependent PBE0, 6 runs (99 atoms): 215 to 1,195 s each on 16 vCPUs (AMD EPYC, Intel Xeon).", "melt and quench of the insulator on the channel with PET-MAD, 10 runs (236 atoms): 1,114 to 2,217 s each on 16 vCPUs (AMD EPYC).", "r²SCAN relaxation of the stack in our DFT code, 10 runs (236 atoms): 266 to 1,112 s each on 16 vCPUs (AMD EPYC, Intel Xeon)."]}